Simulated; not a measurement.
{"formula": "LuAlO3", "space_group": "P6_3/mmc", "property": "point defect", "of": {"defect": "O vacancy", "site": ["O", "2b", 0, 0, 0.25]}, "method": {"name": "r²SCAN supercell at one k-point, searched from several starting structures in PBEsol, corrected for its size, and set against HSE06's band edges", "program": "VASP 6.6.1, with our DFT code for the band edges and the permittivity, and pydefect 0.10.1 for the correction", "known_error": "Seven anion vacancies' levels were 0.6 eV from measured ones on average; formation energies were 0.5 eV off for Schottky and Frenkel pairs, nearly all in halides, and a like calculation of neutral oxygen vacancies was 0.8 eV off."}, "notes": ["The remaining notes are on the crystal's structure and ground state.", "The gap in r²SCAN is typically 20 to 30% too narrow, by our tests."], "caution": "Some of these results are doubtful; see the notes after them.", "values": {"stable_charges": null, "transition_levels": null, "formation_energy_with_fermi_level_at_valence_band_top_eV": null, "formation_energy_with_fermi_level_in_mid_gap_eV": null}, "structure": {"cell": {"a": 3.369, "c": 11.483}, "sites": [["Lu", "2a", 0, 0, 0], ["Al", "2c", "1/3", "2/3", 0.25], ["O", "2b", 0, 0, 0.25], ["O", "4f", "1/3", "2/3", 0.0913]], "relaxed_in": "r²SCAN", "starting_structure": "a calculated one from the Alexandria database"}, "ground_state": {"method": "r²SCAN", "program": "our DFT code", "energy_above_hull_meV_per_atom": 83, "magnetic_order": "none"}, "notes_on_the_results": {"notes": ["Charges from +2 to 0 were calculated, in a supercell of 90 atoms whose images lie 10.1 Å apart. There, at one mean-value k-point, away from Γ, VASP relaxed eight defect structures with PBEsol, and then, with r²SCAN, the best at each charge that the defect held. A relaxation stops, often at its first step in the second functional, once it is predicted to gain under 4 meV more in the first or 8 meV in the second, and that gain is counted. One that runs out of steps may have up to 50 meV left. The size correction (after Kumagai and Oba) uses a static permittivity of 12.0 to 19.1 by axis. Of two sites it is on the one that is lowest at a charge of +2, by 0.71 eV in PBEsol. Its other charges were started only there, and on another site its levels may differ.", "The band edges are HSE06's, by our DFT code, 5.3 eV apart. Aligned by the mean electrostatic potential, HSE06's valence-band top lies 0.92 eV below r²SCAN's, and its conduction-band bottom 0.19 eV above r²SCAN's, whose gap is 4.19 eV with the supercell's settings. Unless it is said below, a deep level stays put while those edges move, so its depth changes by that edge's shift.", "The defect's levels aren't settled, since the perfect crystal itself gains by the distortion that the defect sets off.", "What follows is what came out all the same, and none of it is settled. Started from the distortion around one of the defect's states, the perfect supercell falls by 1.89 eV in PBEsol, and each state's energy may hold a gain of that kind. As the Fermi level rises through the gap, the defect's charge goes from +2 to 0. (+2/0) lies 3.59 eV above the valence-band top and 1.71 eV below the conduction-band bottom. It takes more than one electron at once, but there the charge +1 lies 0.05 eV higher, so near that a negative U isn't shown.", "At a charge of +2, its 3 nearest Al (at first 1.95 Å away) move about 0.35 Å outwards. At a charge of 0, its 3 nearest Al (at first 1.95 Å away) move about 0.05 Å outwards.", "Formation energy, not settled: −2.47 eV with the Fermi level in mid-gap (−7.77 eV at the valence-band top and −0.58 eV at the conduction-band bottom), under the conditions of growth that favour the defect most, with a chemical potential, counted from the element at 0 K, of −5.53 eV for O, in equilibrium with solid Lu₂O₃ from the Materials Project, solid Lu₃Al₅O₁₂ from the Materials Project and solid LuAl₃ from the Materials Project. Under the conditions that favour it least, it costs 4.43 eV more. Where the energy is below zero, the defect would form until it had moved the Fermi level. These energies put the crystal 83 meV per atom above its competing phases of other formulas, so it is taken as level with them, which narrows the chemical potentials' range or fixes them.", "At a charge of 0 the defect can capture a hole from the valence-band top, which frees 3.54 eV. Its luminescence isn't settled, since its levels aren't, so these numbers are only for information. The atoms then move, by 3.3 amu^½ Å in mass-weighted distance, and give 1.38 eV to phonons, so the emission peaks at 2.16 eV. Of that relaxation, 0.35 eV is the correction for the cell's size, mostly for the ions' polarisation beyond it. The motion and its forces are only those within the cell. By the forces that set off that motion, the phonons' mean energy is 60 meV, and so the Huang–Rhys factor is 23. That makes the band 0.68 eV wide at half its height in the cold, and 0.75 eV at 300 K. The two states' parabolas cross 0.85 eV up, which is the classical barrier to capture without light. Any error in HSE06's gap passes into these energies. This capture is at the level (+1/0), 3.54 eV above the valence-band top and 1.76 eV below the conduction-band bottom. That isn't among the levels above, since the state at a charge of +1 misses being stable by 0.05 eV where it comes nearest. In that state, with one unpaired electron, its 3 nearest Al (at first 1.95 Å away) move about 0.2 Å outwards.", "No run was made at a negative charge, since the search stops where PBEsol shows no level of the defect's own for more electrons, so such a state isn't ruled out.", "The remaining notes are on the crystal's structure and ground state.", "Another structure of this formula, one from the Materials Project in space group Pnma, lies 75 meV per atom below the crystal."]}, "run_times": {"this_property": ["Our DFT code, r²SCAN single point (10 atoms, 98 k-points): 6 s on 4 vCPUs (AMD EPYC).", "Our DFT code, HSE06 single point with band energies (10 atoms, 72 k-points, bands at 1 k-point): 14 s on 16 vCPUs (Intel Xeon).", "Our DFT code, r²SCAN single point with band energies (10 atoms, 243 k-points, bands at 4 k-points): 7 s on 4 vCPUs (AMD EPYC).", "Our DFT code, r²SCAN DFPT Γ-point phonons, permittivity and Born charges with their ground state (10 atoms, 98 k-points, further k-points of its own for the field's response): 13 s on 16 vCPUs (AMD EPYC).", "pydefect, finite-size charge corrections, 9 runs: 2 to 3 s each on 4 vCPUs (AMD EPYC), summing to 19 s.", "Its runs, timed or not, include those on the perfect crystal, and any on an element, but not those behind its hull of competing phases."]}}